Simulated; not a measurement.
{"material": "amorphous Zr₀.₆Al₀.₄O₁.₃₁N₀.₃₃ on GaN", "family": "amorphous insulators on GaN and silicon carbide", "design": {"channel": "GaN", "host": "Zr", "guest": "Al", "share": 0.4, "nitrogen": 0.2}, "what": "one periodic stack of amorphous Zr₀.₆Al₀.₄O₁.₃₁N₀.₃₃ and GaN(0001), with two interfaces", "formula": "Al18Ga120Zr27H18N136O66", "method": "Quenched from the melt with the learned potential PET-MAD, and partly relaxed in r²SCAN with the channel's inner planes held. The barriers use this stack's line-up, HSE06 edges for the channel, and dielectric-dependent PBE0 edges for the vibrating glass. The channel is two mirrored halves, whose backs are capped with hydrogen and face each other across a gap.", "check_against_measurements": {"summary": "Barriers for holes were compared with 18 photoemission values from three groups, mostly of simple oxides on GaN. A change of insulator within one group's values was 0.63 eV off, against 1.03 eV for predicting no change, but among the metal oxides alone it was hardly better than predicting no change. Barriers for electrons failed the same check (1.6 eV off, no better than no change), and oxynitrides, the interface's own dipole and the other properties are unchecked.", "properties": {"barrier for holes": {"bar": "missed, with an error in a change of 0.63 eV, where 0.5 was allowed and predicting no change gives 1.03", "least_change_taken_as_resolved": "0.65 eV"}}, "failed": {"barrier for electrons": "an error in a change of 1.63 eV, against a bar of 0.50 and 1.60 for predicting no change"}}, "known_limit": "Against 12 measured cases on GaN and SiC, ten of this method's conduction edges were within about 0.8 eV, as often high as low. MgO's was about 3 eV too low, and that of an oxide of Al and Ti 1.5 eV too high. So a change in the barrier for electrons between insulators was no better than predicting none.", "caveats": ["By our own rule, a cell is partly crystallised if its cations' strongest Bragg peak is over half a perfect crystal's. Glassy ones have 0.15 to 0.4 of it, and some lie between.", "The hybrid's gaps of these glasses can miss those of real films by about 2 eV either way. Silica's is 9.9 eV against a measured 8.9 (Afanas'ev and Stesmans, 2000), and MgO's barriers on GaN are 2.3 eV for holes and 0.1 for electrons, against a measured 1.2 and 2.8 (Supardan and colleagues, 2019)."], "against_photoemission": "This very pair wasn't compared. In the check's ZrO₂ on GaN, the insulator's conduction edge over the channel's valence edge is 0.32 eV below one group's measured value, and the barrier for holes is 0.75 eV above one group's measured value. Nitrogen moves the valence edge, and this design may miss by another amount.", "quench_ps": 13.8, "partly_crystallised": false, "strongest_bragg_peak_of_the_cations": 0.222, "barriers_ev": {"electrons": 1.822, "holes": -0.101}, "r2scan_gap_at_one_k_point_ev": 1.237, "largest_force_left_ev_angstrom": 0.12, "structure_from_learned_potential": {"lattice_angstrom": [[9.567, 5.524, 0.0], [-9.567, 5.524, 0.0], [0.0, 0.0, 46.5]], "sites_fractional": [["Ga", 0.0065, 0.5036, 0.6032], ["Ga", 0.1633, 0.8273, 0.6006], ["Ga", 0.0037, 0.9983, 0.6064], ["Ga", 0.1688, 0.3296, 0.6009], ["Ga", 0.3336, 0.6717, 0.6025], ["Ga", 0.3348, 0.1606, 0.6011], ["Ga", 0.4952, 0.5043, 0.6056], ["Ga", 0.6689, 0.837, 0.6059], ["Ga", 0.506, 0.0019, 0.602], ["Ga", 0.6645, 0.3381, 0.603], ["Ga", 0.8322, 0.6709, 0.6063], ["Ga", 0.8354, 0.1695, 0.6029], ["N", 0.167, 0.6649, 0.5877], ["N", 0.3351, 0.9941, 0.5883], ["N", 0.1676, 0.1608, 0.5891], ["N", 0.3311, 0.5022, 0.5896], ["N", 0.5052, 0.8354, 0.5896], ["N", 0.4964, 0.3365, 0.5897], ["N", 0.6662, 0.6693, 0.5909], ["N", 0.8372, 0.0013, 0.5915], ["N", 0.6711, 0.1741, 0.589], ["N", 0.8363, 0.5044, 0.5921], ["N", 0.9963, 0.8319, 0.5897], ["N", 0.0018, 0.3347, 0.5894], ["Ga", 0.1669, 0.6662, 0.5465], ["Ga", 0.3338, 0.999, 0.5468], ["Ga", 0.166, 0.1648, 0.5473], ["Ga", 0.3338, 0.5006, 0.5476], ["Ga", 0.5014, 0.8336, 0.5476], ["Ga", 0.4994, 0.3344, 0.5476], ["Ga", 0.6668, 0.6673, 0.5486], ["Ga", 0.8339, 0.9994, 0.5485], ["Ga", 0.6676, 0.168, 0.5472], ["Ga", 0.834, 0.5015, 0.5484], ["Ga", 0.9983, 0.8331, 0.5479], ["Ga", 1.0, 0.3336, 0.5474], ["N", 0.0, 0.5, 0.5338], ["N", 0.1667, 0.8333, 0.5338], ["N", 0.0, 0.0, 0.5338], ["N", 0.1667, 0.3333, 0.5338], ["N", 0.3333, 0.6667, 0.5338], ["N", 0.3333, 0.1667, 0.5338], ["N", 0.5, 0.5, 0.5338], ["N", 0.6667, 0.8333, 0.5338], ["N", 0.5, 0.0, 0.5338], ["N", 0.6667, 0.3333, 0.5338], ["N", 0.8333, 0.6667, 0.5338], ["N", 0.8333, 0.1667, 0.5338], ["Ga", 0.0, 0.5, 0.4917], ["Ga", 0.1667, 0.8333, 0.4917], ["Ga", 0.0, 0.0, 0.4917], ["Ga", 0.1667, 0.3333, 0.4917], ["Ga", 0.3333, 0.6667, 0.4917], ["Ga", 0.3333, 0.1667, 0.4917], ["Ga", 0.5, 0.5, 0.4917], ["Ga", 0.6667, 0.8333, 0.4917], ["Ga", 0.5, 0.0, 0.4917], ["Ga", 0.6667, 0.3333, 0.4917], ["Ga", 0.8333, 0.6667, 0.4917], ["Ga", 0.8333, 0.1667, 0.4917], ["N", 0.1667, 0.6667, 0.4779], ["N", 0.3333, 1.0, 0.4779], ["N", 0.1667, 0.1667, 0.4779], ["N", 0.3333, 0.5, 0.4779], ["N", 0.5, 0.8333, 0.4779], ["N", 0.5, 0.3333, 0.4779], ["N", 0.6667, 0.6667, 0.4779], ["N", 0.8333, 1.0, 0.4779], ["N", 0.6667, 0.1667, 0.4779], ["N", 0.8333, 0.5, 0.4779], ["N", 0.0, 0.8333, 0.4779], ["N", 1.0, 0.3333, 0.4779], ["Ga", 0.1667, 0.6667, 0.4358], ["Ga", 0.3333, 1.0, 0.4358], ["Ga", 0.1667, 0.1667, 0.4358], ["Ga", 0.3333, 0.5, 0.4358], ["Ga", 0.5, 0.8333, 0.4358], ["Ga", 0.5, 0.3333, 0.4358], ["Ga", 0.6667, 0.6667, 0.4358], ["Ga", 0.8333, 1.0, 0.4358], ["Ga", 0.6667, 0.1667, 0.4358], ["Ga", 0.8333, 0.5, 0.4358], ["Ga", 0.0, 0.8333, 0.4358], ["Ga", 1.0, 0.3333, 0.4358], ["N", 0.0, 0.5, 0.4221], ["N", 0.1667, 0.8333, 0.4221], ["N", 0.0, 0.0, 0.4221], ["N", 0.1667, 0.3333, 0.4221], ["N", 0.3333, 0.6667, 0.4221], ["N", 0.3333, 0.1667, 0.4221], ["N", 0.5, 0.5, 0.4221], ["N", 0.6667, 0.8333, 0.4221], ["N", 0.5, 0.0, 0.4221], ["N", 0.6667, 0.3333, 0.4221], ["N", 0.8333, 0.6667, 0.4221], ["N", 0.8333, 0.1667, 0.4221], ["Ga", 0.0, 0.5, 0.38], ["Ga", 0.1667, 0.8333, 0.38], ["Ga", 0.0, 0.0, 0.38], ["Ga", 0.1667, 0.3333, 0.38], ["Ga", 0.3333, 0.6667, 0.38], ["Ga", 0.3333, 0.1667, 0.38], ["Ga", 0.5, 0.5, 0.38], ["Ga", 0.6667, 0.8333, 0.38], ["Ga", 0.5, 0.0, 0.38], ["Ga", 0.6667, 0.3333, 0.38], ["Ga", 0.8333, 0.6667, 0.38], ["Ga", 0.8333, 0.1667, 0.38], ["N", 0.1667, 0.6667, 0.3662], ["N", 0.3333, 1.0, 0.3662], ["N", 0.1667, 0.1667, 0.3662], ["N", 0.3333, 0.5, 0.3662], ["N", 0.5, 0.8333, 0.3662], ["N", 0.5, 0.3333, 0.3662], ["N", 0.6667, 0.6667, 0.3662], ["N", 0.8333, 1.0, 0.3662], ["N", 0.6667, 0.1667, 0.3662], ["N", 0.8333, 0.5, 0.3662], ["N", 0.0, 0.8333, 0.3662], ["N", 1.0, 0.3333, 0.3662], ["H", 0.3333, 1.0, 0.3443], ["H", 0.1667, 0.1667, 0.3443], ["H", 0.3333, 0.5, 0.3443], ["H", 0.5, 0.8333, 0.3443], ["H", 0.6667, 0.6667, 0.3443], ["H", 0.6667, 0.1667, 0.3443], ["H", 0.8333, 0.5, 0.3443], ["H", 0.0, 0.8333, 0.3443], ["H", 1.0, 0.3333, 0.3443], ["Ga", 0.0032, 0.5018, 0.9955], ["Ga", 0.1628, 0.8289, 0.0003], ["Ga", 0.9951, 0.9974, 0.9945], ["Ga", 0.1636, 0.3304, 0.0066], ["Ga", 0.3319, 0.6681, 0.0026], ["Ga", 0.3314, 0.1628, 0.9982], ["Ga", 0.5002, 0.4983, 0.9975], ["Ga", 0.6711, 0.8338, 0.0015], ["Ga", 0.4999, 0.0004, 0.0076], ["Ga", 0.6657, 0.3372, 0.9965], ["Ga", 0.835, 0.6661, 0.0069], ["Ga", 0.8272, 0.1611, 0.0015], ["N", 0.1631, 0.663, 0.0146], ["N", 0.3303, 0.9961, 0.0144], ["N", 0.1631, 0.1623, 0.0129], ["N", 0.3339, 0.4989, 0.0134], ["N", 0.5029, 0.8337, 0.0151], ["N", 0.4969, 0.3314, 0.0123], ["N", 0.6647, 0.6624, 0.0143], ["N", 0.8359, 0.0, 0.0145], ["N", 0.6643, 0.1711, 0.0145], ["N", 0.8369, 0.4992, 0.0134], ["N", 0.9996, 0.8369, 0.0139], ["N", 0.9964, 0.3323, 0.0133], ["Ga", 0.1648, 0.6656, 0.0559], ["Ga", 0.3315, 0.9997, 0.0566], ["Ga", 0.1658, 0.1638, 0.0556], ["Ga", 0.335, 0.5005, 0.0564], ["Ga", 0.5008, 0.8327, 0.0572], ["Ga", 0.4999, 0.333, 0.0546], ["Ga", 0.6652, 0.6656, 0.0566], ["Ga", 0.8351, 0.0002, 0.0558], ["Ga", 0.6678, 0.1692, 0.0566], ["Ga", 0.8341, 0.4981, 0.0558], ["Ga", 0.0012, 0.8358, 0.0562], ["Ga", 0.9985, 0.3341, 0.0561], ["N", 0.0, 0.5, 0.0696], ["N", 0.1667, 0.8333, 0.0696], ["N", 0.0, 0.0, 0.0696], ["N", 0.1667, 0.3333, 0.0696], ["N", 0.3333, 0.6667, 0.0696], ["N", 0.3333, 0.1667, 0.0696], ["N", 0.5, 0.5, 0.0696], ["N", 0.6667, 0.8333, 0.0696], ["N", 0.5, 0.0, 0.0696], ["N", 0.6667, 0.3333, 0.0696], ["N", 0.8333, 0.6667, 0.0696], ["N", 0.8333, 0.1667, 0.0696], ["Ga", 0.0, 0.5, 0.1117], ["Ga", 0.1667, 0.8333, 0.1117], ["Ga", 0.0, 0.0, 0.1117], ["Ga", 0.1667, 0.3333, 0.1117], ["Ga", 0.3333, 0.6667, 0.1117], ["Ga", 0.3333, 0.1667, 0.1117], ["Ga", 0.5, 0.5, 0.1117], ["Ga", 0.6667, 0.8333, 0.1117], ["Ga", 0.5, 0.0, 0.1117], ["Ga", 0.6667, 0.3333, 0.1117], ["Ga", 0.8333, 0.6667, 0.1117], ["Ga", 0.8333, 0.1667, 0.1117], ["N", 0.1667, 0.6667, 0.1255], ["N", 0.3333, 1.0, 0.1255], ["N", 0.1667, 0.1667, 0.1255], ["N", 0.3333, 0.5, 0.1255], ["N", 0.5, 0.8333, 0.1255], ["N", 0.5, 0.3333, 0.1255], ["N", 0.6667, 0.6667, 0.1255], ["N", 0.8333, 1.0, 0.1255], ["N", 0.6667, 0.1667, 0.1255], ["N", 0.8333, 0.5, 0.1255], ["N", 0.0, 0.8333, 0.1255], ["N", 1.0, 0.3333, 0.1255], ["Ga", 0.1667, 0.6667, 0.1676], ["Ga", 0.3333, 1.0, 0.1676], ["Ga", 0.1667, 0.1667, 0.1676], ["Ga", 0.3333, 0.5, 0.1676], ["Ga", 0.5, 0.8333, 0.1676], ["Ga", 0.5, 0.3333, 0.1676], ["Ga", 0.6667, 0.6667, 0.1676], ["Ga", 0.8333, 1.0, 0.1676], ["Ga", 0.6667, 0.1667, 0.1676], ["Ga", 0.8333, 0.5, 0.1676], ["Ga", 0.0, 0.8333, 0.1676], ["Ga", 1.0, 0.3333, 0.1676], ["N", 0.0, 0.5, 0.1813], ["N", 0.1667, 0.8333, 0.1813], ["N", 0.0, 0.0, 0.1813], ["N", 0.1667, 0.3333, 0.1813], ["N", 0.3333, 0.6667, 0.1813], ["N", 0.3333, 0.1667, 0.1813], ["N", 0.5, 0.5, 0.1813], ["N", 0.6667, 0.8333, 0.1813], ["N", 0.5, 0.0, 0.1813], ["N", 0.6667, 0.3333, 0.1813], ["N", 0.8333, 0.6667, 0.1813], ["N", 0.8333, 0.1667, 0.1813], ["Ga", 0.0, 0.5, 0.2234], ["Ga", 0.1667, 0.8333, 0.2234], ["Ga", 0.0, 0.0, 0.2234], ["Ga", 0.1667, 0.3333, 0.2234], ["Ga", 0.3333, 0.6667, 0.2234], ["Ga", 0.3333, 0.1667, 0.2234], ["Ga", 0.5, 0.5, 0.2234], ["Ga", 0.6667, 0.8333, 0.2234], ["Ga", 0.5, 0.0, 0.2234], ["Ga", 0.6667, 0.3333, 0.2234], ["Ga", 0.8333, 0.6667, 0.2234], ["Ga", 0.8333, 0.1667, 0.2234], ["N", 0.1667, 0.6667, 0.2372], ["N", 0.3333, 1.0, 0.2372], ["N", 0.1667, 0.1667, 0.2372], ["N", 0.3333, 0.5, 0.2372], ["N", 0.5, 0.8333, 0.2372], ["N", 0.5, 0.3333, 0.2372], ["N", 0.6667, 0.6667, 0.2372], ["N", 0.8333, 1.0, 0.2372], ["N", 0.6667, 0.1667, 0.2372], ["N", 0.8333, 0.5, 0.2372], ["N", 0.0, 0.8333, 0.2372], ["N", 1.0, 0.3333, 0.2372], ["H", 0.3333, 1.0, 0.2591], ["H", 0.1667, 0.1667, 0.2591], ["H", 0.3333, 0.5, 0.2591], ["H", 0.5, 0.8333, 0.2591], ["H", 0.6667, 0.6667, 0.2591], ["H", 0.6667, 0.1667, 0.2591], ["H", 0.8333, 0.5, 0.2591], ["H", 0.0, 0.8333, 0.2591], ["H", 1.0, 0.3333, 0.2591], ["O", 0.1532, 0.2931, 0.6401], ["O", 0.2078, 0.8562, 0.739], ["N", 0.5202, 0.3527, 0.8959], ["O", 0.5189, 0.5561, 0.7875], ["N", 0.2979, 0.1435, 0.8515], ["Al", 0.179, 0.679, 0.6627], ["O", 0.659, 0.148, 0.7966], ["O", 0.7432, 0.4473, 0.6996], ["O", 0.1415, 0.806, 0.9618], ["O", 0.79, 0.1413, 0.9629], ["O", 0.0422, 0.6131, 0.6955], ["Al", 0.7446, 0.941, 0.853], ["N", 0.0284, 0.9877, 0.6476], ["O", 0.952, 0.8559, 0.7848], ["Al", 0.9772, 0.999, 0.7666], ["O", 0.641, 0.2967, 0.8447], ["Zr", 0.6315, 0.5076, 0.6691], ["Al", 0.1389, 0.1625, 0.6644], ["Zr", 0.8365, 0.3228, 0.9387], ["O", 0.5337, 0.1021, 0.9008], ["Al", 0.0915, 0.7795, 0.7102], ["O", 0.1484, 0.4557, 0.7988], ["O", 0.5612, 0.7969, 0.8631], ["O", 0.3438, 0.69, 0.9638], ["O", 0.8308, 0.0105, 0.6947], ["O", 0.2462, 0.6348, 0.7497], ["O", 0.1089, 0.8874, 0.8368], ["O", 0.5195, 0.8827, 0.6937], ["Al", 0.5532, 0.6304, 0.8665], ["Zr", 0.476, 0.6894, 0.668], ["O", 0.9203, 0.3562, 0.8335], ["O", 0.8036, 0.6741, 0.647], ["Zr", 0.1586, 0.9861, 0.9336], ["Zr", 0.3314, 0.2987, 0.8763], ["O", 0.0618, 0.5013, 0.8806], ["O", 0.4854, 0.9689, 0.7547], ["Zr", 0.597, 0.4497, 0.8244], ["N", 0.6146, 0.6473, 0.9051], ["O", 0.3376, 0.7154, 0.6414], ["Al", 0.7411, 0.2234, 0.8297], ["O", 0.2633, 0.5829, 0.6881], ["O", 0.6231, 0.3389, 0.6426], ["O", 0.7424, 0.6125, 0.7462], ["Zr", 0.8171, 0.0041, 0.9342], ["Zr", 0.4987, 0.1632, 0.776], ["O", 0.8409, 0.6006, 0.9092], ["O", 0.1175, 0.1222, 0.746], ["O", 0.9239, 0.2048, 0.9166], ["O", 0.6564, 0.3274, 0.7511], ["Zr", 0.9111, 0.7492, 0.8214], ["Zr", 0.9572, 0.1851, 0.7254], ["Zr", 0.8476, 0.8497, 0.6745], ["Al", 0.9087, 0.5237, 0.8842], ["Al", 0.4644, 0.8203, 0.8333], ["O", 0.2977, 0.6342, 0.8407], ["Zr", 0.6556, 0.9581, 0.7767], ["N", 0.9805, 0.9848, 0.9544], ["O", 0.344, 0.6808, 0.91], ["O", 0.0811, 0.3839, 0.7419], ["Al", 0.5895, 0.2952, 0.7147], ["O", 0.6772, 0.8298, 0.9628], ["N", 0.8569, 0.0629, 0.7626], ["Al", 0.8993, 0.4582, 0.7105], ["O", 0.1004, 0.2335, 0.8649], ["O", 0.4161, 0.7591, 0.7964], ["O", 0.1984, 0.1391, 0.9046], ["Al", 0.6115, 0.2605, 0.8835], ["O", 0.5505, 0.0463, 0.6406], ["N", 0.7967, 0.3441, 0.8956], ["O", 0.0552, 0.5157, 0.643], ["O", 0.8222, 0.9441, 0.8916], ["Al", 0.2976, 0.9921, 0.8348], ["Zr", 0.088, 0.5532, 0.8346], ["Zr", 0.8204, 0.7518, 0.8873], ["N", 0.489, 0.5382, 0.6454], ["O", 0.9543, 0.6211, 0.8515], ["Zr", 0.9495, 0.2756, 0.8765], ["O", 0.4081, 0.154, 0.7353], ["Zr", 0.2831, 0.2413, 0.719], ["O", 0.4826, 0.355, 0.6975], ["O", 0.6071, 0.7991, 0.7502], ["O", 0.3281, 0.9916, 0.7965], ["Zr", 0.5114, 0.7079, 0.9344], ["O", 0.2559, 0.8642, 0.9141], ["N", 0.0191, 0.4922, 0.9551], ["O", 0.8519, 0.1869, 0.6433], ["O", 0.5126, 0.5251, 0.9583], ["O", 0.6337, 0.6724, 0.6938], ["N", 0.5624, 0.1438, 0.6918], ["Zr", 0.6301, 0.4764, 0.928], ["O", 0.656, 0.91, 0.818], ["Zr", 0.192, 0.6779, 0.9367], ["O", 0.1393, 0.7983, 0.6397], ["Zr", 0.6928, 0.0609, 0.6743], ["O", 0.781, 0.5378, 0.8003], ["Al", 0.2378, 0.5107, 0.7233], ["O", 0.028, 0.8765, 0.8959], ["N", 0.4021, 0.9242, 0.8502], ["Zr", 0.3527, 0.5399, 0.8089], ["Zr", 0.2788, 0.8095, 0.775], ["O", 0.8916, 0.9142, 0.8432], ["N", 0.4276, 0.4762, 0.8452], ["O", 0.6679, 0.8592, 0.6474], ["O", 0.0996, 0.6575, 0.7951], ["Al", 0.0838, 0.509, 0.7676], ["Al", 0.7814, 0.4988, 0.7633], ["O", 0.7715, 0.1159, 0.8551], ["Zr", 0.4139, 0.9673, 0.7134], ["N", 0.6896, 0.3676, 0.9574], ["Al", 0.5076, 0.1685, 0.6556], ["O", 0.2423, 0.8617, 0.6851], ["O", 0.4722, 0.2961, 0.7975], ["Zr", 0.0228, 0.3425, 0.665], ["O", 0.3377, 0.1117, 0.6406], ["N", 0.1241, 0.2634, 0.6949], ["O", 0.5975, 0.9059, 0.9202], ["O", 0.3005, 0.1167, 0.9611], ["N", 0.8789, 0.2858, 0.6987], ["O", 0.2276, 0.096, 0.6868], ["Al", 0.1868, 0.9582, 0.6589], ["O", 0.9691, 0.8283, 0.702], ["Zr", 0.5717, 0.6147, 0.7443], ["Zr", 0.0856, 0.0294, 0.8655], ["Zr", 0.437, 0.9052, 0.8933], ["O", 0.9336, 0.5038, 0.7494], ["O", 0.3628, 0.4596, 0.7317], ["N", 0.7187, 0.6477, 0.849]]}, "structure_after_r2scan": {"lattice_angstrom": [[9.567, 5.524, 0.0], [-9.567, 5.524, 0.0], [0.0, 0.0, 46.5]], "sites_fractional": [["Ga", 0.0076, 0.5035, 0.6033], ["Ga", 0.1638, 0.8277, 0.6011], ["Ga", 0.0043, 0.9987, 0.6062], ["Ga", 0.169, 0.3295, 0.6011], ["Ga", 0.3341, 0.6718, 0.6025], ["Ga", 0.3348, 0.1599, 0.6018], ["Ga", 0.4957, 0.5044, 0.6058], ["Ga", 0.6696, 0.8367, 0.6058], ["Ga", 0.5064, 0.0017, 0.6024], ["Ga", 0.6643, 0.3372, 0.6032], ["Ga", 0.8325, 0.6703, 0.6061], ["Ga", 0.836, 0.1695, 0.6029], ["N", 0.1678, 0.6657, 0.5878], ["N", 0.3357, 0.9941, 0.5885], ["N", 0.1688, 0.1615, 0.5891], ["N", 0.3312, 0.5024, 0.5896], ["N", 0.5059, 0.8357, 0.5896], ["N", 0.4962, 0.3356, 0.5898], ["N", 0.6669, 0.6691, 0.5906], ["N", 0.8375, 0.0016, 0.5911], ["N", 0.6715, 0.1739, 0.589], ["N", 0.8366, 0.5037, 0.5921], ["N", 0.997, 0.8317, 0.5897], ["N", 0.0024, 0.3348, 0.5893], ["Ga", 0.167, 0.6664, 0.5467], ["Ga", 0.3338, 0.999, 0.547], ["Ga", 0.1664, 0.1649, 0.5474], ["Ga", 0.3338, 0.5007, 0.5477], ["Ga", 0.5016, 0.8338, 0.5477], ["Ga", 0.4992, 0.3343, 0.5479], ["Ga", 0.6668, 0.6673, 0.5486], ["Ga", 0.8339, 0.9995, 0.5485], ["Ga", 0.6676, 0.168, 0.5474], ["Ga", 0.834, 0.5014, 0.5485], ["Ga", 0.9985, 0.8331, 0.548], ["Ga", 0.0001, 0.3337, 0.5475], ["N", 0.0, 0.5, 0.5338], ["N", 0.1667, 0.8333, 0.5338], ["N", 0.0, 0.0, 0.5338], ["N", 0.1667, 0.3333, 0.5338], ["N", 0.3333, 0.6667, 0.5338], ["N", 0.3333, 0.1667, 0.5338], ["N", 0.5, 0.5, 0.5338], ["N", 0.6667, 0.8333, 0.5338], ["N", 0.5, 0.0, 0.5338], ["N", 0.6667, 0.3333, 0.5338], ["N", 0.8333, 0.6667, 0.5338], ["N", 0.8333, 0.1667, 0.5338], ["Ga", 0.0, 0.5, 0.4917], ["Ga", 0.1667, 0.8333, 0.4917], ["Ga", 0.0, 0.0, 0.4917], ["Ga", 0.1667, 0.3333, 0.4917], ["Ga", 0.3333, 0.6667, 0.4917], ["Ga", 0.3333, 0.1667, 0.4917], ["Ga", 0.5, 0.5, 0.4917], ["Ga", 0.6667, 0.8333, 0.4917], ["Ga", 0.5, 0.0, 0.4917], ["Ga", 0.6667, 0.3333, 0.4917], ["Ga", 0.8333, 0.6667, 0.4917], ["Ga", 0.8333, 0.1667, 0.4917], ["N", 0.1667, 0.6667, 0.4779], ["N", 0.3333, 1.0, 0.4779], ["N", 0.1667, 0.1667, 0.4779], ["N", 0.3333, 0.5, 0.4779], ["N", 0.5, 0.8333, 0.4779], ["N", 0.5, 0.3333, 0.4779], ["N", 0.6667, 0.6667, 0.4779], ["N", 0.8333, 1.0, 0.4779], ["N", 0.6667, 0.1667, 0.4779], ["N", 0.8333, 0.5, 0.4779], ["N", 0.0, 0.8333, 0.4779], ["N", 1.0, 0.3333, 0.4779], ["Ga", 0.1667, 0.6667, 0.4358], ["Ga", 0.3333, 1.0, 0.4358], ["Ga", 0.1667, 0.1667, 0.4358], ["Ga", 0.3333, 0.5, 0.4358], ["Ga", 0.5, 0.8333, 0.4358], ["Ga", 0.5, 0.3333, 0.4358], ["Ga", 0.6667, 0.6667, 0.4358], ["Ga", 0.8333, 1.0, 0.4358], ["Ga", 0.6667, 0.1667, 0.4358], ["Ga", 0.8333, 0.5, 0.4358], ["Ga", 0.0, 0.8333, 0.4358], ["Ga", 1.0, 0.3333, 0.4358], ["N", 0.0, 0.5, 0.4221], ["N", 0.1667, 0.8333, 0.4221], ["N", 0.0, 0.0, 0.4221], ["N", 0.1667, 0.3333, 0.4221], ["N", 0.3333, 0.6667, 0.4221], ["N", 0.3333, 0.1667, 0.4221], ["N", 0.5, 0.5, 0.4221], ["N", 0.6667, 0.8333, 0.4221], ["N", 0.5, 0.0, 0.4221], ["N", 0.6667, 0.3333, 0.4221], ["N", 0.8333, 0.6667, 0.4221], ["N", 0.8333, 0.1667, 0.4221], ["Ga", 0.0, 0.5, 0.38], ["Ga", 0.1667, 0.8333, 0.38], ["Ga", 0.0, 0.0, 0.38], ["Ga", 0.1667, 0.3333, 0.38], ["Ga", 0.3333, 0.6667, 0.38], ["Ga", 0.3333, 0.1667, 0.38], ["Ga", 0.5, 0.5, 0.38], ["Ga", 0.6667, 0.8333, 0.38], ["Ga", 0.5, 0.0, 0.38], ["Ga", 0.6667, 0.3333, 0.38], ["Ga", 0.8333, 0.6667, 0.38], ["Ga", 0.8333, 0.1667, 0.38], ["N", 0.1667, 0.6667, 0.3662], ["N", 0.3333, 1.0, 0.3662], ["N", 0.1667, 0.1667, 0.3662], ["N", 0.3333, 0.5, 0.3662], ["N", 0.5, 0.8333, 0.3662], ["N", 0.5, 0.3333, 0.3662], ["N", 0.6667, 0.6667, 0.3662], ["N", 0.8333, 1.0, 0.3662], ["N", 0.6667, 0.1667, 0.3662], ["N", 0.8333, 0.5, 0.3662], ["N", 0.0, 0.8333, 0.3662], ["N", 1.0, 0.3333, 0.3662], ["H", 0.3333, 1.0, 0.3443], ["H", 0.1667, 0.1667, 0.3443], ["H", 0.3333, 0.5, 0.3443], ["H", 0.5, 0.8333, 0.3443], ["H", 0.6667, 0.6667, 0.3443], ["H", 0.6667, 0.1667, 0.3443], ["H", 0.8333, 0.5, 0.3443], ["H", 0.0, 0.8333, 0.3443], ["H", 1.0, 0.3333, 0.3443], ["Ga", 0.0028, 0.5024, 0.9951], ["Ga", 0.1622, 0.8294, 0.9998], ["Ga", 0.9941, 0.9974, 0.994], ["Ga", 0.1631, 0.3311, 0.0056], ["Ga", 0.3311, 0.6688, 0.0022], ["Ga", 0.3305, 0.1631, 0.9976], ["Ga", 0.4998, 0.4988, 0.997], ["Ga", 0.6706, 0.8342, 0.001], ["Ga", 0.5, 0.0008, 0.0066], ["Ga", 0.6652, 0.338, 0.9961], ["Ga", 0.8345, 0.6664, 0.0058], ["Ga", 0.8264, 0.1615, 0.001], ["N", 0.1629, 0.6639, 0.0144], ["N", 0.3304, 0.9965, 0.014], ["N", 0.1628, 0.1631, 0.0126], ["N", 0.3335, 0.4998, 0.0131], ["N", 0.5026, 0.8342, 0.0149], ["N", 0.4961, 0.332, 0.0122], ["N", 0.6645, 0.663, 0.0141], ["N", 0.835, 0.0005, 0.0142], ["N", 0.6638, 0.1713, 0.0143], ["N", 0.8366, 0.4999, 0.0134], ["N", 0.9992, 0.837, 0.0137], ["N", 0.9958, 0.3325, 0.0131], ["Ga", 0.1646, 0.6657, 0.0556], ["Ga", 0.3316, 0.9996, 0.0561], ["Ga", 0.1656, 0.164, 0.0552], ["Ga", 0.3349, 0.5005, 0.056], ["Ga", 0.5008, 0.833, 0.0568], ["Ga", 0.4997, 0.3331, 0.0543], ["Ga", 0.6654, 0.6657, 0.0562], ["Ga", 0.835, 0.0004, 0.0554], ["Ga", 0.6674, 0.1692, 0.0562], ["Ga", 0.8342, 0.4985, 0.0554], ["Ga", 0.0009, 0.8356, 0.0557], ["Ga", 0.9984, 0.3341, 0.0557], ["N", 0.0, 0.5, 0.0696], ["N", 0.1667, 0.8333, 0.0696], ["N", 0.0, 0.0, 0.0696], ["N", 0.1667, 0.3333, 0.0696], ["N", 0.3333, 0.6667, 0.0696], ["N", 0.3333, 0.1667, 0.0696], ["N", 0.5, 0.5, 0.0696], ["N", 0.6667, 0.8333, 0.0696], ["N", 0.5, 0.0, 0.0696], ["N", 0.6667, 0.3333, 0.0696], ["N", 0.8333, 0.6667, 0.0696], ["N", 0.8333, 0.1667, 0.0696], ["Ga", 0.0, 0.5, 0.1117], ["Ga", 0.1667, 0.8333, 0.1117], ["Ga", 0.0, 0.0, 0.1117], ["Ga", 0.1667, 0.3333, 0.1117], ["Ga", 0.3333, 0.6667, 0.1117], ["Ga", 0.3333, 0.1667, 0.1117], ["Ga", 0.5, 0.5, 0.1117], ["Ga", 0.6667, 0.8333, 0.1117], ["Ga", 0.5, 0.0, 0.1117], ["Ga", 0.6667, 0.3333, 0.1117], ["Ga", 0.8333, 0.6667, 0.1117], ["Ga", 0.8333, 0.1667, 0.1117], ["N", 0.1667, 0.6667, 0.1255], ["N", 0.3333, 1.0, 0.1255], ["N", 0.1667, 0.1667, 0.1255], ["N", 0.3333, 0.5, 0.1255], ["N", 0.5, 0.8333, 0.1255], ["N", 0.5, 0.3333, 0.1255], ["N", 0.6667, 0.6667, 0.1255], ["N", 0.8333, 1.0, 0.1255], ["N", 0.6667, 0.1667, 0.1255], ["N", 0.8333, 0.5, 0.1255], ["N", 0.0, 0.8333, 0.1255], ["N", 1.0, 0.3333, 0.1255], ["Ga", 0.1667, 0.6667, 0.1676], ["Ga", 0.3333, 1.0, 0.1676], ["Ga", 0.1667, 0.1667, 0.1676], ["Ga", 0.3333, 0.5, 0.1676], ["Ga", 0.5, 0.8333, 0.1676], ["Ga", 0.5, 0.3333, 0.1676], ["Ga", 0.6667, 0.6667, 0.1676], ["Ga", 0.8333, 1.0, 0.1676], ["Ga", 0.6667, 0.1667, 0.1676], ["Ga", 0.8333, 0.5, 0.1676], ["Ga", 0.0, 0.8333, 0.1676], ["Ga", 1.0, 0.3333, 0.1676], ["N", 0.0, 0.5, 0.1813], ["N", 0.1667, 0.8333, 0.1813], ["N", 0.0, 0.0, 0.1813], ["N", 0.1667, 0.3333, 0.1813], ["N", 0.3333, 0.6667, 0.1813], ["N", 0.3333, 0.1667, 0.1813], ["N", 0.5, 0.5, 0.1813], ["N", 0.6667, 0.8333, 0.1813], ["N", 0.5, 0.0, 0.1813], ["N", 0.6667, 0.3333, 0.1813], ["N", 0.8333, 0.6667, 0.1813], ["N", 0.8333, 0.1667, 0.1813], ["Ga", 0.0, 0.5, 0.2234], ["Ga", 0.1667, 0.8333, 0.2234], ["Ga", 0.0, 0.0, 0.2234], ["Ga", 0.1667, 0.3333, 0.2234], ["Ga", 0.3333, 0.6667, 0.2234], ["Ga", 0.3333, 0.1667, 0.2234], ["Ga", 0.5, 0.5, 0.2234], ["Ga", 0.6667, 0.8333, 0.2234], ["Ga", 0.5, 0.0, 0.2234], ["Ga", 0.6667, 0.3333, 0.2234], ["Ga", 0.8333, 0.6667, 0.2234], ["Ga", 0.8333, 0.1667, 0.2234], ["N", 0.1667, 0.6667, 0.2372], ["N", 0.3333, 1.0, 0.2372], ["N", 0.1667, 0.1667, 0.2372], ["N", 0.3333, 0.5, 0.2372], ["N", 0.5, 0.8333, 0.2372], ["N", 0.5, 0.3333, 0.2372], ["N", 0.6667, 0.6667, 0.2372], ["N", 0.8333, 1.0, 0.2372], ["N", 0.6667, 0.1667, 0.2372], ["N", 0.8333, 0.5, 0.2372], ["N", 0.0, 0.8333, 0.2372], ["N", 1.0, 0.3333, 0.2372], ["H", 0.3333, 1.0, 0.2591], ["H", 0.1667, 0.1667, 0.2591], ["H", 0.3333, 0.5, 0.2591], ["H", 0.5, 0.8333, 0.2591], ["H", 0.6667, 0.6667, 0.2591], ["H", 0.6667, 0.1667, 0.2591], ["H", 0.8333, 0.5, 0.2591], ["H", 0.0, 0.8333, 0.2591], ["H", 1.0, 0.3333, 0.2591], ["O", 0.1523, 0.2922, 0.64], ["O", 0.2089, 0.8541, 0.7389], ["N", 0.5209, 0.356, 0.895], ["O", 0.5192, 0.5575, 0.7877], ["N", 0.2952, 0.1436, 0.8509], ["Al", 0.1821, 0.6793, 0.6627], ["O", 0.6593, 0.1495, 0.7964], ["O", 0.743, 0.445, 0.6994], ["O", 0.1383, 0.8056, 0.9614], ["O", 0.7857, 0.1419, 0.9628], ["O", 0.0434, 0.6067, 0.6954], ["Al", 0.7422, 0.9415, 0.8531], ["N", 0.0286, 0.9887, 0.6471], ["O", 0.9478, 0.8552, 0.7847], ["Al", 0.9766, 0.0018, 0.7676], ["O", 0.6406, 0.2975, 0.8445], ["Zr", 0.6319, 0.507, 0.6695], ["Al", 0.1396, 0.1624, 0.6645], ["Zr", 0.8351, 0.325, 0.9385], ["O", 0.5298, 0.1026, 0.8997], ["Al", 0.0937, 0.7735, 0.7103], ["O", 0.145, 0.4525, 0.7985], ["O", 0.5589, 0.7957, 0.8628], ["O", 0.342, 0.6941, 0.9636], ["O", 0.8338, 0.0105, 0.6943], ["O", 0.2459, 0.6343, 0.7497], ["O", 0.1065, 0.889, 0.8364], ["O", 0.5234, 0.8856, 0.6934], ["Al", 0.5516, 0.6293, 0.8665], ["Zr", 0.4779, 0.6899, 0.6684], ["O", 0.9187, 0.3564, 0.8336], ["O", 0.8026, 0.6727, 0.6464], ["Zr", 0.1554, 0.986, 0.9331], ["Zr", 0.3307, 0.2975, 0.8759], ["O", 0.0597, 0.5014, 0.8807], ["O", 0.4856, 0.969, 0.7547], ["Zr", 0.5965, 0.4501, 0.8246], ["N", 0.613, 0.6489, 0.9052], ["O", 0.3406, 0.7165, 0.6413], ["Al", 0.7399, 0.2238, 0.8296], ["O", 0.2681, 0.5844, 0.6883], ["O", 0.621, 0.3381, 0.6425], ["O", 0.7419, 0.6131, 0.7452], ["Zr", 0.8138, 0.0052, 0.9337], ["Zr", 0.4981, 0.1639, 0.7763], ["O", 0.8397, 0.6017, 0.9089], ["O", 0.1152, 0.1221, 0.7463], ["O", 0.9214, 0.2062, 0.9166], ["O", 0.6561, 0.3295, 0.7513], ["Zr", 0.9095, 0.7497, 0.8214], ["Zr", 0.9578, 0.1831, 0.7254], ["Zr", 0.848, 0.8501, 0.6739], ["Al", 0.9071, 0.525, 0.8838], ["Al", 0.4613, 0.8173, 0.8332], ["O", 0.2969, 0.632, 0.8403], ["Zr", 0.6545, 0.9578, 0.7769], ["N", 0.9772, 0.984, 0.9539], ["O", 0.3421, 0.6813, 0.9098], ["O", 0.0788, 0.3851, 0.7411], ["Al", 0.5875, 0.2951, 0.7151], ["O", 0.6756, 0.8306, 0.9625], ["N", 0.8554, 0.0636, 0.7622], ["Al", 0.8977, 0.4536, 0.7109], ["O", 0.0966, 0.2324, 0.8642], ["O", 0.4158, 0.7576, 0.7962], ["O", 0.1948, 0.1403, 0.9044], ["Al", 0.6105, 0.2618, 0.8831], ["O", 0.5527, 0.0485, 0.6407], ["N", 0.7949, 0.3459, 0.8956], ["O", 0.0595, 0.5163, 0.6426], ["O", 0.8203, 0.9468, 0.8912], ["Al", 0.2943, 0.991, 0.8345], ["Zr", 0.0873, 0.5529, 0.8346], ["Zr", 0.8179, 0.7526, 0.8872], ["N", 0.4898, 0.5382, 0.6454], ["O", 0.9542, 0.621, 0.851], ["Zr", 0.9476, 0.2752, 0.8762], ["O", 0.4087, 0.1544, 0.7352], ["Zr", 0.2823, 0.2403, 0.7194], ["O", 0.4815, 0.355, 0.6975], ["O", 0.6061, 0.7996, 0.7498], ["O", 0.3263, 0.9918, 0.7963], ["Zr", 0.5088, 0.7087, 0.9343], ["O", 0.2521, 0.8633, 0.9133], ["N", 0.0194, 0.4925, 0.9548], ["O", 0.8544, 0.1872, 0.643], ["O", 0.5102, 0.5259, 0.9579], ["O", 0.6358, 0.6734, 0.6933], ["N", 0.5624, 0.1448, 0.6921], ["Zr", 0.6287, 0.4772, 0.9274], ["O", 0.6554, 0.9108, 0.818], ["Zr", 0.1902, 0.6787, 0.936], ["O", 0.1377, 0.7968, 0.64], ["Zr", 0.6965, 0.0661, 0.6745], ["O", 0.7803, 0.5407, 0.8001], ["Al", 0.2382, 0.5113, 0.7236], ["O", 0.0253, 0.878, 0.8958], ["N", 0.3977, 0.9214, 0.8497], ["Zr", 0.3495, 0.5357, 0.8088], ["Zr", 0.2788, 0.8089, 0.7754], ["O", 0.8888, 0.9138, 0.8432], ["N", 0.427, 0.4754, 0.8449], ["O", 0.6705, 0.8583, 0.6468], ["O", 0.0995, 0.6571, 0.7951], ["Al", 0.0828, 0.5084, 0.7676], ["Al", 0.7812, 0.5016, 0.7633], ["O", 0.7695, 0.1166, 0.8551], ["Zr", 0.4154, 0.9659, 0.7135], ["N", 0.688, 0.3692, 0.9571], ["Al", 0.5057, 0.1674, 0.6559], ["O", 0.2446, 0.8564, 0.6851], ["O", 0.471, 0.2962, 0.7976], ["Zr", 0.0244, 0.3431, 0.6654], ["O", 0.3352, 0.1089, 0.641], ["N", 0.126, 0.2649, 0.6946], ["O", 0.5948, 0.9069, 0.9202], ["O", 0.2984, 0.1174, 0.9606], ["N", 0.8745, 0.28, 0.6981], ["O", 0.2243, 0.0932, 0.6873], ["Al", 0.1796, 0.9528, 0.6603], ["O", 0.9796, 0.8278, 0.6986], ["Zr", 0.5703, 0.6143, 0.7451], ["Zr", 0.0829, 0.0303, 0.8653], ["Zr", 0.4343, 0.9064, 0.8926], ["O", 0.9328, 0.5048, 0.7493], ["O", 0.3611, 0.458, 0.7321], ["N", 0.7174, 0.647, 0.8493]]}, "definitions": "The barrier for holes is the channel's valence edge less the insulator's, and that for electrons is the insulator's conduction edge less the channel's. By our own rule, the glass's valence edge passes over one filled level for every 20 anions, which in oxides usually puts it 0.2 to 0.7 eV under the highest, and with nitrogen can put it further. Its conduction edge passes over up to as many empty levels that are spread over fewer than ten atoms.", "run_times": ["r²SCAN and HSE06 on the channel's crystal (4 atoms): 11 s on 16 vCPUs (Intel Xeon).", "melt, quench and vibrations of the glass with PET-MAD, 6 runs (111 atoms): 1,572 to 2,628 s each on 4 vCPUs (AMD EPYC).", "r²SCAN relaxation of the glass in the DFT code, 6 runs (111 atoms): 192 to 548 s each on 16 vCPUs (Intel Xeon).", "levels of the glass in the DFT code, once with HSE06 and twice with dielectric-dependent PBE0, 6 runs (111 atoms): 330 to 561 s each on 16 vCPUs (Intel Xeon).", "melt and quench of the insulator on the channel with PET-MAD, 10 runs (295 atoms): 1,022 to 1,912 s each on 16 vCPUs (AMD EPYC).", "r²SCAN relaxation of the stack in the DFT code, 10 runs (385 atoms): 374 to 1,370 s each on 16 vCPUs (AMD EPYC, Intel Xeon)."]}